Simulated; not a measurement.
{"formula": "Al8O5(BO4)(BO3)3", "space_group": "C2/m", "property": "orbital make-up of the electronic states", "method": {"name": "r²SCAN, with Löwdin's projections of the states", "program": "our DFT code", "known_error": "In our tests on 61 crystals, our DFT code and VASP agreed within 0.05 eV on a centre and 1 point on a share nine times in ten, but another choice of orbitals often changes a share by 10 to 60% of itself, and typically moves a centre by 0.1 eV, or by 0.3 for an early metal's d and 0.7 for a metal's p."}, "notes": ["Our DFT code projects the states on free atoms' orbitals, made orthogonal by Löwdin's method, and our own script averages over energy, so counts and shares are approximate.", "A shell's centre is the mean energy of the middle 80% of its filled states, over all its element's atoms, and its marks are the means around their 10% and 90% points. Its count includes its share of the bonds, so a formally empty shell has one too.", "What a shell has below the lowest energy that is counted, as in the 2s bands of N, O and F, is left out, so its count can be short.", "Energies are from the valence-band top, and states are counted down to −12 eV. A shell may have gaps between its marks, so its centre is a mean and needn't be a level. Weight in a distant band can pull a mark far out, and the centre too.", "The shares of the highest filled and the lowest empty state are means over any states that are degenerate with them. Those within 0.3 eV can differ, since a flatter band nearby can outweigh that state.", "The remaining notes are on the crystal's structure and ground state.", "The gap in r²SCAN is typically 20 to 30% too narrow, by our tests."], "caution": "Some of these results are doubtful; see the notes after them.", "values": {"filled_shells": {"Al 3p": {"electrons_per_atom": 0.7, "centre_eV": -4.63, "lower_mark_eV": -7.4, "upper_mark_eV": -2.2}, "B 2p": {"electrons_per_atom": 1.0, "centre_eV": -5.43, "lower_mark_eV": -7.4, "upper_mark_eV": -3.2}, "O 2p": {"electrons_per_atom": 5.1, "centre_eV": -3.64, "lower_mark_eV": -7.2, "upper_mark_eV": -1.3}}, "shares_within_0.3_eV_of_the_valence_band_top_percent": {"O 2p": 97, "Al 3p": 1, "the rest": 1}, "shares_within_0.3_eV_of_the_conduction_band_bottom_percent": {"Al 3p": 14, "O 2p": 3, "B 2p": 2, "the rest": 81}, "shares_of_the_highest_filled_state_percent": {"O 2p": 98, "Al 3p": 1, "the rest": 1}, "shares_of_the_lowest_empty_state_percent": {"Al 3p": 5, "O 2p": 1, "the rest": 93}}, "structure": {"cell": {"a": 14.753, "b": 5.536, "c": 15.057, "beta": 91.1}, "sites": [["Al", "4e", 0.25, 0.25, 0], ["Al", "4f", 0.25, 0.25, 0.5], ["Al", "4i", 0.0694, 0, 0.0687], ["Al", "4i", 0.1704, 0, 0.3442], ["Al", "4i", 0.3062, 0, 0.1583], ["Al", "4i", 0.362, 0, 0.3371], ["Al", "8j", 0.0014, 0.2439, 0.7554], ["B", "4i", 0.1115, 0, 0.6127], ["B", "4i", 0.1234, 0, 0.8827], ["B", "4i", 0.3726, 0, 0.6304], ["B", "4i", 0.3986, 0, 0.8963], ["O", "4i", 0.0565, 0, 0.9512], ["O", "4i", 0.0703, 0, 0.2835], ["O", "4i", 0.0734, 0, 0.7992], ["O", "4i", 0.1798, 0, 0.5516], ["O", "4i", 0.1962, 0, 0.0622], ["O", "4i", 0.2591, 0, 0.2674], ["O", "4i", 0.2902, 0, 0.4329], ["O", "4i", 0.3328, 0, 0.9584], ["O", "4i", 0.4193, 0, 0.2239], ["O", "4i", 0.4334, 0, 0.6994], ["O", "8j", 0.0656, 0.2843, 0.1355], ["O", "8j", 0.0789, 0.2174, 0.6435], ["O", "8j", 0.1604, 0.286, 0.4045], ["O", "8j", 0.1813, 0.2162, 0.8937]], "relaxed_in": "r²SCAN", "starting_structure": "a calculated one from the Open Quantum Materials Database"}, "ground_state": {"method": "r²SCAN", "program": "our DFT code", "energy_above_hull_meV_per_atom": 0, "magnetic_order": "none"}, "notes_on_the_results": {"notes": ["The rest of the states lies in shells that aren't named, such as most elements' outer s, or in no orbital, as between the atoms. At the conduction-band bottom it is so large that the named shells are a poor description."]}, "run_times": {"this_property": ["Our DFT code, r²SCAN single point with density of states (60 atoms, 75 k-points, 484-point k-mesh for the density of states): 2.7 min on 16 vCPUs (AMD EPYC)."]}}